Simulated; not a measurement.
{"formula": "Ba2Sr2BiSbO", "space_group": "I4mm", "property": "electric field gradients and quadrupole couplings", "method": {"name": "r²SCAN+rVV10", "program": "dft", "known_error": "In our tests on 74 crystals, 83 quadrupole couplings of various elements lay typically 10% from the measured ones, and within 25% four times in five, though small ones can be far off."}, "notes": ["The gradients are for atoms at rest. Vzz is the tensor's principal value of largest size. A coupling is the size of eQVzz/h, for the isotope's tabulated quadrupole moment Q (Stone, IAEA, INDC(NDS)-0833, 2021, and for Bi arXiv:2503.19488). A site's number counts its element's sites in the structure's order. The gradients are calculated with harder PAW data than usual, which can change the gradients at elements other than Bi by about a tenth.", "Spin–orbit coupling is left out, which can move the gradients at and beside Bi and Sb. In our tests it moved some heavy elements' by next to nothing, and Bi's in Bi₂Se₃ by over half.", "The remaining notes are on the crystal's structure and ground state.", "The ground state's two gaps alone don't show whether spin–orbit coupling has inverted the bands.", "Without spin–orbit coupling, the gap in r²SCAN+rVV10 of a compound of Pb, Bi or Po can be far wider than the real one, as it is in PbTe and Bi₂Te₃.", "With spin–orbit coupling a gap in r²SCAN+rVV10 is usually too narrow, unless the bands are inverted, so it needn't be nearer the real one than the gap without."], "values": {"sites": {"Ba1": {"Vzz_1e21_V_per_m2": -2.07, "asymmetry": 0.0, "isotope": "137Ba", "quadrupole_coupling_size_MHz": 11.8, "highest_NQR_line_MHz": 5.91}, "Ba2": {"Vzz_1e21_V_per_m2": 1.39, "asymmetry": 0.0, "isotope": "137Ba", "quadrupole_coupling_size_MHz": 7.92, "highest_NQR_line_MHz": 3.96}, "Sr": {"Vzz_1e21_V_per_m2": -9.38, "asymmetry": 0.12, "isotope": "87Sr", "quadrupole_coupling_size_MHz": 69.2, "highest_NQR_line_MHz": 11.5}, "Bi": {"Vzz_1e21_V_per_m2": -0.68, "asymmetry": 0.0, "Vzz_axis": "along c (towards a neighbouring Ba)", "isotope": "209Bi", "quadrupole_coupling_size_MHz": 6.89, "highest_NQR_line_MHz": 1.15}, "Sb": {"Vzz_1e21_V_per_m2": -0.61, "asymmetry": 0.0, "isotope": "121Sb", "quadrupole_coupling_size_MHz": 7.97, "highest_NQR_line_MHz": 2.39}, "O": {"Vzz_1e21_V_per_m2": 2.41, "asymmetry": 0.0, "isotope": "17O", "quadrupole_coupling_size_MHz": 1.49, "highest_NQR_line_MHz": 0.447}}}, "structure": {"cell": {"a": 5.078, "c": 18.033}, "sites": [["Ba", "2a", 0, 0, 0], ["Ba", "2a", 0, 0, 0.3345], ["Sr", "4b", 0, 0.5, 0.1631], ["Bi", "2a", 0, 0, 0.798], ["Sb", "2a", 0, 0, 0.5322], ["O", "2a", 0, 0, 0.1591]], "relaxed_in": "r²SCAN+rVV10", "starting_structure": "a calculated one from the Open Quantum Materials Database"}, "ground_state": {"method": "r²SCAN+rVV10", "program": "dft", "energy_above_hull_meV_per_atom": 0, "magnetic_order": "none"}, "notes_on_the_results": {"notes": ["By Löwdin's projections, Bi's p orbital along the axis of Vzz holds 1.34 electrons, and the two across it 1.32 each on average. These counts move charge from anions to cations, so they compare only between sites with like neighbours, and to about 0.03 electron. In our tests an imbalance of under 0.2 electron followed the gradient poorly."]}, "run_times": {"this_property": ["r²SCAN+rVV10 single point with electric field gradients (7 atoms, 243 k-points, 800 eV cutoff): 71 s on 4 vCPUs (AMD EPYC).", "r²SCAN+rVV10 single point (7 atoms, 243 k-points): 22 s on 4 vCPUs (AMD EPYC).", "Together these used 6.2 vCPU-minutes."]}}